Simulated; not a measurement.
{"formula": "Cs2KRh(CN)6", "space_group": "P2_1/c", "property": "Seebeck coefficient against doping and temperature", "of": {"carriers": "electrons"}, "method": {"name": "Boltzmann equation at a constant relaxation time, on r²SCAN's bands with spin–orbit coupling", "program": "The DFT code and BoltzTraP2 26.3.1", "known_error": "In our only tests with gaps over 1 eV in r²SCAN, on three oxides and TiCoSb, whose gaps reach 2.2 eV, it fell short of all 14 measured coefficients, typically by a third. Our checks add no k-points between the lines that a note describes, so a value can occasionally be off by several times what they show, above all where many bands cross near an edge, as in a supercell."}, "notes": ["Each mass is that of one parabolic band with as many electrons and the same conductivity or Seebeck coefficient.", "The values without an axis are for grains of all orientations side by side. In so low a symmetry the axes are the conductivity's principal ones, which are found anew at each doping and temperature.", "While one sign of carrier conducts, the coefficient depends on how the relaxation time changes with energy, and not on its length. The second set of values has scattering in proportion to the density of states, which in doped crystals missed measurements by more, nearly always falling short, and sometimes had the wrong sign.", "The highest power factor is sought among the dopings of 10¹⁷ to 10²¹ per cm³ that give the coefficient the carriers' own sign, and leave the Fermi level within 0.5 eV of the gap.", "Doping only moves the Fermi level in the static crystal's bands, which is crude at 10²¹ per cm³. Phonon drag and polarons are left out, and whether the crystal can be so doped or so heated isn't calculated.", "The remaining notes are on the crystal's structure and ground state.", "The gap in r²SCAN is typically 20 to 30% too narrow, by our tests."], "caution": "Some of these results are doubtful; see the notes after them.", "values": {"net_doping_per_cm3": [1e+18, 1e+19, 1e+20, 1e+21], "seebeck_coefficient_microvolt_per_K": {"300 K": [-757, -559, -360, -156], "600 K": [-782, -584, -385, -180], "900 K": [-792, -593, -394, -189]}, "seebeck_coefficient_with_scattering_by_density_of_states_microvolt_per_K": {"300 K": [-748, -549, -350, -148], "600 K": [-778, -580, -381, -176], "900 K": [-791, -593, -394, -189]}, "seebeck_coefficient_by_axis_microvolt_per_K": {"best conducting": {"300 K": [-749, -551, -351, -145], "600 K": [-774, -575, -376, -171], "900 K": [-785, -586, -387, -182]}, "second": {"300 K": [-755, -556, -358, -156], "600 K": [-786, -587, -388, -184], "900 K": [-795, -596, -398, -193]}, "third": {"300 K": [null, null, null, null], "600 K": [null, null, null, null], "900 K": [null, null, null, null]}}, "conductivity_over_relaxation_time_1e18_per_ohm_m_s": {"300 K": [0.00093, 0.0092, 0.091, 0.78], "600 K": [0.00046, 0.0046, 0.045, 0.4], "900 K": [0.0003, 0.003, 0.03, 0.27]}, "conductivity_over_relaxation_time_by_axis_1e18_per_ohm_m_s": {"best conducting": {"300 K": [0.0017, 0.017, 0.16, 1.4], "600 K": [0.00077, 0.0077, 0.076, 0.66], "900 K": [0.00048, 0.0048, 0.048, 0.42]}, "second": {"300 K": [0.00071, 0.0071, 0.07, 0.59], "600 K": [0.00036, 0.0036, 0.035, 0.31], "900 K": [0.00024, 0.0024, 0.023, 0.21]}, "third": {"300 K": [null, null, null, null], "600 K": [null, null, null, null], "900 K": [null, null, null, null]}}, "fermi_level_above_the_conduction_band_bottom_eV": {"300 K": [-0.2, -0.14, -0.08, -0.01], "600 K": [-0.43, -0.31, -0.19, -0.06], "900 K": [-0.67, -0.49, -0.31, -0.12]}, "conductivity_mass_in_electron_masses": {"300 K": [30, 30, 31, 36], "600 K": [61, 62, 62, 70], "900 K": [94, 94, 95, 110]}, "seebeck_mass_in_electron_masses": {"300 K": [7.7, 7.7, 7.6, 6.5], "600 K": [4.7, 4.7, 4.6, 4.0], "900 K": [3.4, 3.4, 3.3, 2.9]}, "highest_power_factor_over_relaxation_time_1e10_W_per_m_K2_s": {"300 K": 2.1, "600 K": 1.3, "900 K": 0.96}, "doping_at_that_power_factor_per_cm3": {"300 K": 6e+20, "600 K": 8e+20, "900 K": 8e+20}, "seebeck_coefficient_at_that_power_factor_microvolt_per_K": {"300 K": -205, "600 K": -205, "900 K": -207}, "gap_of_these_bands_eV": 5.77}, "structure": {"cell": {"a": 7.743, "b": 8.266, "c": 13.511, "beta": 124.11}, "sites": [["Cs", "4e", 0.2218, 0.0742, 0.7473], ["K", "2a", 0, 0, 0], ["Rh", "2d", 0.5, 0, 0.5], ["C", "4e", 0.2539, 0.1312, 0.4653], ["C", "4e", 0.3272, 0.7021, 0.955], ["C", "4e", 0.41, 0.0261, 0.3299], ["N", "4e", 0.1084, 0.2056, 0.4426], ["N", "4e", 0.2241, 0.6824, 0.4276], ["N", "4e", 0.3589, 0.0448, 0.2317]], "relaxed_in": "r²SCAN", "starting_structure": "a calculated one from the Open Quantum Materials Database"}, "ground_state": {"method": "r²SCAN", "program": "dft", "energy_above_hull_meV_per_atom": 1, "magnetic_order": "none"}, "notes_on_the_results": {"notes": ["The electrons are so heavy that they may hop rather than move in bands, which the calculation assumes.", "The bands have a gap of 5.77 eV, against a gap of 5.83 eV without spin–orbit coupling.", "Within 0.3 eV of their bottom, the conduction bands have minima at the zone-boundary point k = (0.5, 0.5, −0.5) (one valley, shared by 2 bands), at the zone-boundary point k = (0.5, 0, −0.5) (one valley, 0.06 eV higher) and at the zone-boundary point k = (0, 0, 0.5) (one valley, 0.08 eV higher). Here k is in the reciprocal axes of the conventional cell. Valleys with a barrier of under 15 meV between them count as one. Where two bands cross, the interpolation can make the crossing look like a valley.", "The sums count the calculated bands' states within 1.2 eV of the band edges, with BoltzTraP2's limit on the Fermi function's argument (fd._FD_XMAX) set to 60. For the second set, our script finds the mean squared velocity at each energy in bins of 0.005 meV, on up to eight randomly shifted k-meshes.", "BoltzTraP2 interpolated the bands from 164 k-points that symmetry leaves distinct, and misses further points near the edges by about 1 meV. The crystal's lattice planes lie up to 11.2 Å apart, so each k-point near a band edge was put on a line of 16 across the zone, at right angles to those planes. As a check, the sums were repeated with lines of half as many, and with a Fourier series that is smoother from one line to the next, each time with other random shifts. That changes the given tables of Seebeck coefficients and conductivities by 3% or less, with a coefficient's size taken as at least 86 μV/K and at most 500. Any that it changes by over 5%, or doesn't give, is null, as is an axis's coefficient wherever its conductivity is. So is any mass or power factor that rests on one, or itself changes by over 10%, or whose best doping isn't settled."]}, "run_times": {"this_property": ["r²SCAN+SOC single point with band energies, 2 runs (32 atoms, 18 k-points): 51 s (bands at 22 k-points) and 57 s (bands at 28 k-points) on 16 vCPUs (Intel Xeon).", "r²SCAN+SOC single point with band energies (32 atoms, 18 k-points, bands at 148 k-points): 6.0 min on 16 vCPUs (Intel Xeon).", "BoltzTraP2, band interpolation and Boltzmann transport, 3 runs (32 atoms, 27 bands): from 13 s (84 irreducible k-points) to 16 s (164 irreducible k-points) on 4 vCPUs (AMD EPYC), summing to 44 s.", "BoltzTraP2, band interpolation and search for valleys (32 atoms, 27 bands, 22 irreducible k-points): 2 s on 4 vCPUs (Intel Xeon).", "Together these used 2.1 vCPU-hours."]}}